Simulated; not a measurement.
{"formula": "BaCaMn2Cl8", "space_group": "P-3", "property": "effective masses", "method": {"name": "r²SCAN+U+rVV10 without spin–orbit coupling or phonons, as the bare bands' conductivity masses, averaged over each edge's carriers at 300 K", "program": "The DFT code and BoltzTraP2 26.3.1"}, "notes": ["A carrier's mass is the harmonic mean over directions.", "The distance to the next band is the least at one k-point, among the states within 0.1 eV of the edge.", "The moments are held in their order, which a real crystal may have lost at 300 K. Another order, even of nearly the same energy, can halve or double a heavy mass.", "Values are capped at 50 mₑ. A heavier mass is only rough, and the interpolation's noise can make it far too light.", "These masses can depend strongly on the U, and with the same U two codes differed by a quarter in one of our tests. Real carriers in such a crystal may hop as small polarons, which are left out.", "The remaining notes are on the crystal's structure and ground state.", "In our tests on five chlorides and bromides, the gap in r²SCAN with a U was up to 1.5 eV too narrow.", "r²SCAN+U+rVV10 can choose the wrong magnetic order, or give one to a crystal that really has none."], "caution": "Some of these results are doubtful; see the notes after them.", "structure": {"cell": {"a": 6.378, "c": 9.174}, "sites": [["Ba", "1a", 0, 0, 0], ["Ca", "1b", 0, 0, 0.5], ["Mn", "2d", "1/3", "2/3", 0.2551], ["Cl", "2d", "1/3", "2/3", 1], ["Cl", "6g", 0.0267, 0.3303, 0.6926]], "relaxed_in": "r²SCAN+U+rVV10 (U = 1.7 eV on Mn)", "starting_structure": "a calculated one from the Alexandria database"}, "values": {"electron_mass_mₑ": 2.0, "electron_masses_by_direction_mₑ": {"in the ab plane": 1.4, "along c": "over 50"}, "electron_density_of_states_mass_mₑ": 3.9, "effective_density_of_conduction_states_at_300_K_per_cm3": 1.9e+20, "distance_to_the_next_conduction_band_of_its_spin_eV": 0.13, "hole_mass_mₑ": 19, "hole_masses_by_direction_mₑ": {"in the ab plane": 13, "along c": "over 50"}, "hole_density_of_states_mass_mₑ": 16, "effective_density_of_valence_states_at_300_K_per_cm3": 1.6e+21, "distance_to_the_next_valence_band_of_its_spin_eV": 0.0}, "ground_state": {"method": "r²SCAN+U+rVV10", "program": "dft", "energy_above_hull_meV_per_atom": 114, "magnetic_order": "antiferromagnetic", "kind_of_order_is_decided_in_this_method": false}, "notes_on_the_results": {"notes": ["Electrons: 1.37 mₑ in the ab plane and 57 along c, with a harmonic mean of 2.03. Their density-of-states mass, with all bands and valleys, is 3.86 mₑ. At the edge's own wavevector, the next band of its spin lies 0.23 eV higher. Among the states within 0.1 eV of the edge, that vertical distance falls to about 0.13 eV.", "Holes: 12.8 mₑ in the ab plane and 2400 along c, with a harmonic mean of 19.1. Their density-of-states mass, with all bands and valleys, is 15.8 mₑ. At the edge's own wavevector, the next band of its spin lies 0.12 eV lower. Among the states within 0.1 eV of the edge, that vertical distance falls to zero.", "The magnetic cell is twice as large as the crystal's primitive cell. That folds the bands, so the next band can be the same one, brought from another wavevector.", "The remaining notes are on the crystal's structure and ground state.", "The magnetic order is undecided, since the lowest states are too close to rank with confidence.", "The gap depends on the order: in r²SCAN+U+rVV10 and on the same k-points, another state, with a net moment of 10.0 μB per formula unit, has a gap that is 0.11 eV narrower."], "on_the_method": {"known_error": "We have no test on magnets or on bands as narrow as its holes', whose masses depend strongly on the functional and the U, and whose real carriers often hop as small polarons."}}, "run_times": {"this_property": ["r²SCAN+U+rVV10 single point with band energies, 8 runs (24 atoms, 75 k-points, spin-polarised): from 27 s (bands at 20 k-points) to 5.5 min (bands at 160 k-points) on 16 vCPUs, summing to 19 min.", "BoltzTraP2, band interpolation and Boltzmann transport (24 atoms, 32 bands, 393 irreducible k-points): 10 s on 4 vCPUs (AMD EPYC).", "Together these used 5.1 vCPU-hours."]}}